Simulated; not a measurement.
{"formula": "Pt2Au7", "space_group": "P-62m", "property": "plasma frequency and Fermi velocity", "method": {"name": "r²SCAN", "program": "The DFT code and BoltzTraP2 26.3.1", "known_error": "In our tests on 28 metals, its plasma frequencies missed the measured ones by 13% in the median and were mostly too high, most of all in the magnets Fe and FeSn, at 1.7 and 2.6 times the measured."}, "notes": ["BoltzTraP2 interpolated the bands from 144 irreducible k-points. The sums over the Fermi surface are at 300 K, without spin–orbit coupling. The plasma frequency is Drude's, unscreened. All electrons are taken to have one mean free path λ, which isn't calculated. Correlations that make electrons heavier are left out."], "structure": {"cell": {"a": 7.965, "c": 2.812}, "sites": [["Pt", "2c", "1/3", "2/3", 0], ["Au", "1b", 0, 0, 0.5], ["Au", "3f", 0.3113, 0, 0], ["Au", "3g", 0.6388, 0, 0.5]], "relaxed_in": "r²SCAN", "starting_structure": "a calculated one from the Alexandria database"}, "values": {"plasma_frequency_eV": 6.42, "rms_fermi_velocity_1e5_m_per_s": 8.69, "resistivity_times_mean_free_path_1e-16_ohm_m2": 10.7, "lowest_plasma_frequency_eV": 6.03, "highest_plasma_frequency_eV": 7.14, "resistivity_times_mean_free_path_along_best_axis_1e-16_ohm_m2": 8.21, "resistivity_times_mean_free_path_along_worst_axis_1e-16_ohm_m2": 12.7}, "ground_state": {"method": "r²SCAN", "program": "dft", "energy_above_hull_meV_per_atom": 68, "magnetic_order": "none"}, "notes_on_the_results": {"notes": ["The plasma frequency is 6.03 eV in the ab plane and 7.14 along c, with a root mean square of 6.42. On their own k-mesh, these sums have 0.36 states per eV and atom at the Fermi level.", "The resistivity times λ is 12.7 × 10⁻¹⁶ Ω m² in the ab plane and 8.21 along c, with a harmonic mean of 10.7."]}, "run_times": {"this_property": ["r²SCAN single point with band energies (9 atoms, 350 k-points, bands at 63 k-points): 20 s on 4 vCPUs (AMD EPYC).", "r²SCAN single point with band energies, 2 runs (9 atoms, 350 k-points): 10 s (bands at 144 k-points) and 36 s (bands at 320 k-points) on 16 vCPUs.", "BoltzTraP2, band interpolation and Boltzmann transport, 2 runs (9 atoms, 8 bands): 15 s (63 irreducible k-points) and 17 s (144 irreducible k-points) on 4 vCPUs (Intel Xeon).", "Together these used 16 vCPU-minutes."]}}